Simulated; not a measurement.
{"formula": "Fe3Pt", "space_group": "Fm-3m", "property": "Bader charges", "method": {"name": "r²SCAN, with Bader's analysis of the density", "program": "our DFT code", "known_error": "In our tests on over 100 crystals, our DFT code's and VASP's mean charges of an element differed by 0.01 e in the median, and by about 0.3 e at most, in perchlorates, where our DFT code's match a calculation with all the electrons."}, "notes": ["Sites are numbered by element in the order of the structure's list, and are given only where an element's atoms differ by 0.05 e or more.", "A Bader charge is not an oxidation state: in a salt it's usually smaller, and in an alloy it also counts how the atoms share the space.", "Our own script averages the atoms' charges, and gives any maximum of the density on a bond between two like atoms of a non-metal or metalloid to those atoms.", "Electrons between the atoms, as in an electride, count as an atom's unless the density has a maximum there.", "The values leave out spin–orbit coupling.", "The remaining notes are on the crystal's structure and ground state.", "r²SCAN puts the magnetic metals Cr, Fe and Co too low in energy beside many of their compounds, so one that has been made can seem unstable, most of all where that element is among its competing phases.", "r²SCAN can give a metal moments that are too large, or that the real one lacks, and can choose the wrong order."], "caution": "The crystal's structure or ground state is in some doubt; see the notes after the results.", "structure": {"cell": {"a": 5.923}, "sites": [["Fe", "4a", 0, 0, 0], ["Fe", "8c", 0.25, 0.25, 0.25], ["Pt", "4b", 0.5, 0.5, 0.5]], "relaxed_in": "r²SCAN", "starting_structure": "a calculated one from the Open Quantum Materials Database"}, "values": {"mean_charges_e": {"Fe": 0.43, "Pt": -1.3}, "charges_of_unlike_sites_e": {"Fe1": 0.24, "Fe2": 0.53}, "mean_basin_volumes_Å3": {"Fe": 10.9, "Pt": 19.3}}, "ground_state": {"method": "r²SCAN", "program": "our DFT code", "energy_above_hull_meV_per_atom": 26, "magnetic_order": "ferromagnetic"}, "notes_on_the_results": {"notes": ["The remaining notes are on the crystal's structure and ground state.", "The crystal lies 26 meV per atom above another structure of this formula, one from Alexandria in space group Pm-3n."]}, "run_times": {"this_property": ["Our DFT code, r²SCAN single point with Bader charges (4 atoms, 16×16×16 k-mesh, spin-polarised): 34 s on 4 vCPUs (AMD EPYC)."]}}